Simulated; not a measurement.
{"formula": "Cs2AgScBr6", "space_group": "Fm-3m", "property": "electric field gradients and quadrupole couplings", "method": {"name": "r²SCAN+rVV10", "program": "dft", "known_error": "In our tests on 74 crystals, 83 quadrupole couplings of various elements lay typically 10% from the measured ones, and within 25% four times in five, though small ones can be far off."}, "notes": ["The gradients are for atoms at rest. Vzz is the tensor's principal value of largest size. A coupling is the size of eQVzz/h, for the isotope's tabulated quadrupole moment Q (Stone, IAEA, INDC(NDS)-0833, 2021).", "The remaining notes are on the crystal's structure and ground state.", "r²SCAN+rVV10 puts Cu's and Ag's filled d levels too high, so such a compound's gap is typically 1 to 2 eV too narrow, and can close."], "structure": {"cell": {"a": 10.91}, "sites": [["Cs", "8c", 0.25, 0.25, 0.25], ["Ag", "4a", 0, 0, 0], ["Sc", "4b", 0.5, 0.5, 0.5], ["Br", "24e", 0.2578, 0, 0]], "relaxed_in": "r²SCAN+rVV10", "starting_structure": "a calculated one from the Materials Project"}, "values": {"sites": {"Cs": {"Vzz_1e21_V_per_m2": 0.0}, "Ag": {"Vzz_1e21_V_per_m2": 0.0}, "Sc": {"Vzz_1e21_V_per_m2": 0.0}, "Br": {"Vzz_1e21_V_per_m2": 17.8, "asymmetry": 0.0, "Vzz_axis": "along ⟨100⟩ (along its bonds to Ag and Sc)", "isotope": "79Br", "quadrupole_coupling_size_MHz": 133, "highest_NQR_line_MHz": 66.4}}}, "ground_state": {"method": "r²SCAN+rVV10", "program": "dft", "energy_above_hull_meV_per_atom": 0, "magnetic_order": "none"}, "notes_on_the_results": {"notes": ["Among the atoms of Br, Vzz lies along 3 different directions.", "By Löwdin's projections, Br's p orbital along the axis of Vzz holds 1.74 electrons, and the two across it 1.85 each on average. These counts move charge from anions to cations, so they compare only between sites with like neighbours, and to about 0.03 electron. In our tests an imbalance of under 0.2 electron followed the gradient poorly."]}, "run_times": {"this_property": ["r²SCAN+rVV10 single point with electric field gradients (10 atoms, 5×5×5 k-mesh): 14 s on 4 vCPUs (Intel Xeon).", "r²SCAN+rVV10 single point (10 atoms, 5×5×5 k-mesh): 17 s on 4 vCPUs (Intel Xeon).", "Together these used 2.1 vCPU-minutes."]}}